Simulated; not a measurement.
{"formula": "Mg4CdTe5", "space_group": "P3m1", "property": "Seebeck coefficient against doping and temperature", "of": {"carriers": "electrons"}, "method": {"name": "Boltzmann equation at a constant relaxation time, on r²SCAN's bands with spin–orbit coupling and without rVV10", "program": "The DFT code and BoltzTraP2 26.3.1", "known_error": "In our only tests with gaps over 1 eV in r²SCAN, on three oxides and TiCoSb, whose gaps reach 2.2 eV, it fell short of all 14 measured coefficients, typically by a third. Our checks add no k-points between the lines that a note describes, so a value can occasionally be off by several times what they show, above all where many bands cross near an edge, as in a supercell."}, "notes": ["Each mass is that of one parabolic band with as many electrons and the same conductivity or Seebeck coefficient.", "While one sign of carrier conducts, the coefficient depends on how the relaxation time changes with energy, and not on its length. The second set of values has scattering in proportion to the density of states, which in doped crystals missed measurements by more, nearly always falling short, and sometimes had the wrong sign.", "Doping only moves the Fermi level in the static crystal's bands, which is crude at 10²¹ per cm³. Phonon drag and polarons are left out, and whether the crystal can be so doped or so heated isn't calculated.", "The remaining notes are on the crystal's structure and ground state.", "The gap in r²SCAN+rVV10 is typically 20 to 30% too narrow, by our tests.", "With spin–orbit coupling a gap in r²SCAN+rVV10 is usually too narrow, so it needn't be nearer the real one than the gap without."], "caution": "Some of these results are doubtful; see the notes after them.", "values": {"net_doping_per_cm3": [1e+18, 1e+19, 1e+20, 1e+21], "seebeck_coefficient_microvolt_per_K": {"300 K": [-302, -111, -20, null], "600 K": [-364, -168, -49, null], "900 K": [-404, -209, -85, null]}, "seebeck_coefficient_with_scattering_by_density_of_states_microvolt_per_K": {"300 K": [-292, -103, 18, null], "600 K": [-351, -155, 13, null], "900 K": [-383, -185, -1, null]}, "seebeck_coefficient_by_axis_microvolt_per_K": {"a": {"300 K": [-304, -111, -20, null], "600 K": [-365, -169, -49, null], "900 K": [-405, -209, -85, null]}, "c": {"300 K": [-218, -32, null, null], "600 K": [-277, null, null, null], "900 K": [null, null, null, null]}}, "conductivity_over_relaxation_time_1e18_per_ohm_m_s": {"300 K": [0.11, 1.1, 7.1, null], "600 K": [0.1, 1.0, 7.0, null], "900 K": [0.097, 0.94, 6.8, null]}, "conductivity_over_relaxation_time_by_axis_1e18_per_ohm_m_s": {"a": {"300 K": [0.16, 1.6, 11, null], "600 K": [0.15, 1.5, 11, null], "900 K": [0.14, 1.4, 10, null]}, "c": {"300 K": [0.0065, 0.029, null, null], "600 K": [0.0032, 0.02, null, null], "900 K": [null, null, null, null]}}, "undoped_seebeck_coefficient_microvolt_per_K": {"900 K": -599}, "undoped_seebeck_coefficient_with_scattering_by_density_of_states_microvolt_per_K": {"900 K": -991}, "undoped_seebeck_coefficient_by_axis_microvolt_per_K": {"a": {"900 K": -598}, "c": {"900 K": null}}, "undoped_conductivity_over_relaxation_time_1e18_per_ohm_m_s": {"900 K": 1.6e-05}, "undoped_conductivity_over_relaxation_time_by_axis_1e18_per_ohm_m_s": {"a": {"900 K": 2.4e-05}, "c": {"900 K": null}}, "undoped_carriers_of_each_sign_per_cm3": {"900 K": 130000000000000.0}, "fermi_level_above_the_conduction_band_bottom_eV": {"300 K": [-0.03, 0.06, 0.43, null], "600 K": [-0.11, 0.03, 0.4, null], "900 K": [-0.2, 0.0, 0.36, null]}, "conductivity_mass_in_electron_masses": {"300 K": [0.26, 0.27, 0.4, null], "600 K": [0.27, 0.28, 0.4, null], "900 K": [0.29, 0.3, 0.42, null]}, "seebeck_mass_in_electron_masses": {"300 K": [0.22, 0.19, 0.15, null], "600 K": [0.18, 0.17, 0.18, null], "900 K": [0.17, 0.16, 0.21, null]}, "highest_power_factor_over_relaxation_time_1e10_W_per_m_K2_s": {"300 K": 1.5, "600 K": 3.7, "900 K": null}, "doping_at_that_power_factor_per_cm3": {"300 K": 5e+18, "600 K": 2e+20, "900 K": null}, "seebeck_coefficient_at_that_power_factor_microvolt_per_K": {"300 K": -169, "600 K": -62, "900 K": null}, "with_a_coefficient_of_at_least_100_microvolt_per_K": {"highest_power_factor_over_relaxation_time_1e10_W_per_m_K2_s": {"600 K": 2.8, "900 K": null}, "doping_at_that_power_factor_per_cm3": {"600 K": 1e+19, "900 K": null}, "seebeck_coefficient_at_that_power_factor_microvolt_per_K": {"600 K": -171, "900 K": null}}, "gap_of_these_bands_eV": 1.91}, "structure": {"cell": {"a": 4.57, "c": 37.234}, "sites": [["Mg", "1a", 0, 0, 0], ["Mg", "1a", 0, 0, 0.199], ["Mg", "1a", 0, 0, 0.3981], ["Mg", "1a", 0, 0, 0.5997], ["Mg", "1a", 0, 0, 0.8012], ["Mg", "1b", "1/3", "2/3", 0.0995], ["Mg", "1b", "1/3", "2/3", 0.2986], ["Mg", "1b", "1/3", "2/3", 0.9005], ["Cd", "1b", "1/3", "2/3", 0.498], ["Cd", "1b", "1/3", "2/3", 0.6995], ["Te", "1a", 0, 0, 0.124], ["Te", "1a", 0, 0, 0.323], ["Te", "1a", 0, 0, 0.5247], ["Te", "1a", 0, 0, 0.7261], ["Te", "1a", 0, 0, 0.925], ["Te", "1b", "1/3", "2/3", 0.0245], ["Te", "1b", "1/3", "2/3", 0.2235], ["Te", "1b", "1/3", "2/3", 0.4221], ["Te", "1b", "1/3", "2/3", 0.6236], ["Te", "1b", "1/3", "2/3", 0.8254]], "relaxed_in": "r²SCAN+rVV10", "starting_structure": "a calculated one from the Alexandria database"}, "ground_state": {"method": "r²SCAN+rVV10", "program": "dft", "energy_above_hull_meV_per_atom": 1, "magnetic_order": "none"}, "notes_on_the_results": {"notes": ["The bands have a gap of 1.91 eV, against a gap of 2.16 eV without spin–orbit coupling.", "The sums count the calculated bands' states within 1.2 eV of the band edges, with BoltzTraP2's limit on the Fermi function's argument (fd._FD_XMAX) set to 60. For the second set, our script finds the mean squared velocity at each energy in bins of 0.005 meV, on up to eight randomly shifted k-meshes.", "BoltzTraP2 interpolated the bands from 127 k-points that symmetry leaves distinct, and misses further points near the edges by about 1 meV. The crystal's lattice planes lie up to 37.2 Å apart, so each k-point near a band edge was put on a line of 16 across the zone, at right angles to those planes. As a check, the sums were repeated with lines of half as many, and with a Fourier series that is smoother from one line to the next, each time with other random shifts. That changes the given tables of Seebeck coefficients and conductivities by 5% or less, with a coefficient's size taken as at least 86 μV/K and at most 500. Any that it changes by over 5%, or doesn't give, is null, as is an axis's coefficient wherever its conductivity is. So is any mass or power factor that rests on one, or itself changes by over 10%, or whose best doping isn't settled.", "The undoped values hang on the gap, and the coefficient above all on the assumption that electrons and holes have the same relaxation time. At 900 K they hold only for a perfect crystal, since a real one's defects can outnumber so few carriers. At 300 and 600 K so few carriers cross the gap that they aren't given.", "A Seebeck coefficient is also null where the Fermi level would lie over 0.5 eV beyond the gap, which wasn't calculated.", "The values without an axis are for grains of all orientations side by side. It can conduct under 5% as well along c as it does at best, so the coefficient there is of little use.", "The highest power factor is sought among the dopings of 10¹⁷ to 10²¹ per cm³ that give the coefficient the carriers' own sign, and leave the Fermi level within 0.5 eV of the gap. At 600 K it is still rising at one of those limits. At 600 K its coefficient is under 100 μV/K in size, so the carriers' own conduction of heat would leave a poor thermoelectric.", "The remaining notes are on the crystal's structure and ground state.", "The ground state's band edges weren't searched for again with spin–orbit coupling, so its gap with that may be too wide."]}, "run_times": {"this_property": ["r²SCAN single point, 2 runs (20 atoms): 17 s (25 k-points) and 31 s (64 k-points) on 4 vCPUs (AMD EPYC).", "r²SCAN single point with band energies (20 atoms, 25 k-points, bands at 26 k-points): 19 s on 16 vCPUs (AMD EPYC).", "r²SCAN single point with band energies (20 atoms, 25 k-points, bands at 6 k-points): 27 s on 4 vCPUs (AMD EPYC).", "r²SCAN+SOC single point with band energies, 4 runs (20 atoms, 25 k-points): from 27 s (bands at 5 k-points) to 63 s (bands at 31 k-points) on 16 vCPUs (AMD EPYC), summing to 2.7 min.", "r²SCAN+SOC single point with band energies (20 atoms, 25 k-points, bands at 105 k-points): 7.7 min on 16 vCPUs (Intel Xeon).", "BoltzTraP2, band interpolation and Boltzmann transport, 3 runs (20 atoms, 46 bands): from 57 s (67 irreducible k-points) to 4.1 min (127 irreducible k-points) on 4 vCPUs (AMD EPYC), summing to 8.1 min.", "Together these used 3.5 vCPU-hours."]}}